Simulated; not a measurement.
{"formula": "Tl2Cu(SeO4)2·6H2O", "space_group": "P2_1/c", "property": "band gap", "method": {"name": "HSE06, without phonons or spin–orbit coupling, but for the values that name the coupling", "program": "dft", "known_error": "In our tests on nine magnetic oxides of copper, HSE06's gap was always wider than the measured one, by 1.4 eV on average."}, "notes": ["The least direct gap is taken within one spin.", "Excitations within a partly filled d shell can absorb light far below this gap.", "That is with the moments along c, and is only an estimate, since a magnet's band edges may be other states in the two methods.", "Coordinates of k are in the reciprocal axes of the conventional cell.", "The remaining notes are on the crystal's structure and ground state.", "r²SCAN can choose the wrong magnetic order, or give one to a crystal that really has none."], "caution": "The crystal's structure or ground state is in some doubt; see the notes after the results.", "structure": {"cell": {"a": 6.3, "b": 12.478, "c": 9.357, "beta": 104.55}, "sites": [["Tl", "4e", 0.3458, 0.1502, 0.6272], ["Cu", "2a", 0, 0, 0], ["H", "4e", 0.0105, 0.1905, 0.8328], ["H", "4e", 0.0707, 0.6011, 0.785], ["H", "4e", 0.0873, 0.1211, 0.2305], ["H", "4e", 0.3137, 0.636, 0.5332], ["H", "4e", 0.3101, 0.0861, 0.1922], ["H", "4e", 0.3257, 0.5559, 0.4046], ["Se", "4e", 0.2719, 0.6364, 0.1067], ["O", "4e", 0.031, 0.6706, 0.1332], ["O", "4e", 0.0388, 0.1166, 0.8076], ["O", "4e", 0.1564, 0.1071, 0.1489], ["O", "4e", 0.2424, 0.5657, 0.955], ["O", "4e", 0.2837, 0.5613, 0.4993], ["O", "4e", 0.4078, 0.5614, 0.2462], ["O", "4e", 0.4179, 0.7451, 0.0994]], "relaxed_in": "r²SCAN", "starting_structure": "a calculated one from the Materials Project"}, "values": {"band_gap_eV": 4.23, "gap_type": "indirect", "valence_top_at": "zone-boundary point k = (0.5, 0, 0)", "conduction_bottom_at": "Γ", "least_direct_gap_eV": 4.26, "least_direct_gap_at": "zone-boundary point k = (0.5, 0, 0)", "band_gap_with_spin_orbit_eV": 4.22, "sizes_of_the_largest_moments_within_atomic_spheres_μB": {"Cu": 0.81}}, "ground_state": {"method": "r²SCAN", "program": "dft", "energy_above_hull_meV_per_atom": 0, "band_gap_eV": 1.53, "band_gap_with_spin_orbit_eV": 1.52, "magnetic_order": "ferromagnetic", "kind_of_order_is_decided_in_this_method": false}, "notes_on_the_results": {"notes": ["Both edges belong to the minority spin.", "The gap with spin–orbit coupling is HSE06's, less the 0.01 eV that the coupling takes from the gap in r²SCAN on this structure.", "The remaining notes are on the crystal's structure and ground state.", "The magnetic order is undecided, since the lowest states are too close to rank with confidence."]}, "run_times": {"this_property": ["HSE06 single point with band energies (62 atoms, 12 k-points, bands at 6 k-points, spin-polarised): 2.5 min on 32 vCPUs (Intel Xeon)."]}}